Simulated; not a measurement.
{"formula": "VMoB4", "space_group": "Immm", "property": "relaxed structure and formation energy", "method": {"name": "r²SCAN", "program": "dft", "known_error": "On magnetic metals in our tests, it missed measured formation enthalpies by 0.08 eV per atom and volumes by 2% on average. Its competing phases and elements may have used any of our builds. Put on one zero, their energies agreed within 0.13 meV per atom in nine of ten, but about one magnetic run in fifty ended in another state."}, "notes": ["A learned potential took the relaxation's first steps, and DFT finished it. No distortion of lower symmetry was looked for, except any that an order of spins or orbitals brings, so the crystal may be unstable against one.", "The hull is built from a list of measured and predicted phases of these elements, in the same method. Most of those were relaxed by a learned potential and then loosely by DFT, which in a few left the potential's cell as it was.", "In our tests the cohesive energies of 22 transition metals missed by 0.4 eV per atom on average, and a compound carries its elements' errors in proportion.", "The states at the Fermi level are averaged over about 0.1 eV.", "The formation energy is relative to bcc V, bcc Mo and α-rhombohedral B.", "Our list of phases has no other structure of this formula, so none was compared."], "caution": "Some of these results are doubtful; see the notes after them.", "values": {"formation_energy_eV_per_atom": -0.518, "energy_above_hull_meV_per_atom": 94, "cohesive_energy_eV_per_atom": 6.36, "band_gap_eV": 0.0, "states_at_fermi_level_per_eV_per_atom": 0.42, "unenhanced_sommerfeld_coefficient_mJ_per_K2_per_mol_of_atoms": 0.98, "density_g_per_cm3": 6.36, "volume_Å3_per_atom": 8.28, "magnetic_order": "antiferromagnetic", "kind_of_order_is_decided_in_this_method": false, "net_moment_μB_per_formula_unit": 0.0, "dimensions_of_bonding": 3, "is_polar": false, "nearest_neighbours_Å": {"B–B": 1.74, "Mo–B": 2.33, "V–B": 2.33}, "neighbours": {"V": "12 B (8 at 2.33 and 4 at 2.37 Å), 2 V at 3.02 Å and 6 Mo (4 at 3.03 and 2 at 3.13 Å)", "Mo": "12 B (4 at 2.33 and 8 at 2.36 Å), 2 Mo at 3.02 Å and 6 V (4 at 3.03 and 2 at 3.13 Å)", "B": "3 B (1 at 1.74 and 2 at 1.75 Å), 3 V (2 at 2.33 and 1 at 2.37 Å) and 3 Mo (1 at 2.33 and 2 at 2.36 Å)"}, "lowest_mixture_of_other_formulas": [{"formula": "MoB2", "space_group": "R-3m", "share_of_atoms": 0.5, "formation_energy_eV_per_atom": -0.449, "structure_is_from": "the Materials Project"}, {"formula": "VB2", "space_group": "P6/mmm", "share_of_atoms": 0.5, "formation_energy_eV_per_atom": -0.774, "structure_is_from": "the Materials Project"}], "energy_above_that_mixture_meV_per_atom": 94}, "structure": {"cell": {"a": 3.023, "b": 5.246, "c": 6.263}, "sites": [["V", "2a", 0, 0, 0], ["Mo", "2c", 0.5, 0.5, 0], ["B", "8l", 0, 0.3339, 0.2541]], "relaxed_in": "r²SCAN", "before_relaxation": {"source": "a calculated one from the Alexandria database", "space_group": "Immm", "cell": {"a": 3.034, "b": 5.26, "c": 6.31}, "sites": [["V", "2a", 0, 0, 0], ["Mo", "2c", 0.5, 0.5, 0], ["B", "8l", 0, 0.3334, 0.2543]]}}, "notes_on_the_results": {"notes": ["The magnetic order is undecided, since the lowest states are too close to rank with confidence. Only some starts reach its moments, and DFT often gives such a metal moments that the real one lacks, so this one's may not be real."]}, "run_times": {"relaxation_and_ground_state": ["The learned potential PET-OMat, first guess at the structure, which DFT may not use (6 atoms): 6 s on 4 vCPUs (AMD EPYC).", "r²SCAN single point, 9 runs: from 5 s (6 atoms, 768 k-points, light settings) to 31 s (12 atoms, 360 k-points, spin-polarised, light settings) on 4 vCPUs (Intel Xeon), summing to 1.8 min.", "r²SCAN single point, 6 runs (spin-polarised): from 9 s (12 atoms, 360 k-points, light settings) to 33 s (24 atoms, 192 k-points, light settings) on 16 vCPUs (Intel Xeon), summing to 1.9 min.", "r²SCAN relaxation (6 atoms, 720 k-points, 6 steps): 9 s on 4 vCPUs (Intel Xeon).", "r²SCAN relaxation, 4 runs: from 5 s (6 atoms, 1,728 k-points, 4 steps) to 32 s (12 atoms, 1,024 k-points, spin-polarised, 5 steps) on 16 vCPUs (Intel Xeon), summing to 70 s.", "r²SCAN single point with band energies (12 atoms, 1,024 k-points, bands at 698 k-points, spin-polarised): 21 s on 16 vCPUs (Intel Xeon).", "Together these used 62 vCPU-minutes."]}}